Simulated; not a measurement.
{"material": "amorphous SiO₂/largely crystalline HfO₂ with an oxide layer of 75% Pm and 25% Lu", "family": "dipole layers between amorphous silica and largely crystalline hafnia", "design": {"dopant": "Pm", "codopant": "Lu", "share": 25}, "added_cations_1e14_per_cm2": {"Lu": 1.81, "Pm": 5.44}, "method": "Learned potentials made this structure. NEP89 quenched the two films, and PET-MAD relaxed them, and then, with every mass set to 25 u, melted the middle of the stack at 5000 K, held it at 3200 K for 4.5 ps, cooled it to 1400 K in 9 ps and then to 100 K, and relaxed it. r²SCAN in our DFT code at 500 eV (PAW, Γ point, dipole correction) then relaxed it for up to 12 steps, towards 0.12 eV/Å. Atoms tagged 0 stayed where the potentials put them, and those tagged 2 moved as one body. The undoped stacks' and crystalline oxides' values were calculated beforehand in our DFT code, with the same PAW files. A threshold shift is the vacuum step of a blank, which is the same stack with a layer of HfO₂, less this stack's. The learned potential is poor for open 4f shells, so it melted La in place of Pm, and only the DFT relaxation tells the two apart. There Pm is trivalent, with its 4f electrons held in the core, so their levels are left out of the gap.", "check_against_measurements": "This method missed its check: for six elements, differences between mean shifts were 0.32 V off, where 0.25 was allowed and predicting no change gives 0.44. That supports a large change's direction, and not its size. The other quantities are unchecked. No measured shift was compared for Lu. No measured shift was compared for Pm.", "limits": "There is no silicon channel, gate metal or fixed charge, and the layer was put at the interface by hand. The potentials have no explicit long-range electrostatics. PET-MAD's energies favour large dipoles more than r²SCAN's do, so it probably exaggerates differences between layers. The slab's free faces can set its gap. The melt's height is fixed by an assumed volume for each oxide, which the added thickness mostly repeats.", "note": "This is one small glass. Its step scatters from glass to glass by 0.6 to 1.2 V, depending on the layer, so only the mean of many is a prediction. A state's shares are as our DFT code divides it among the atoms, and another division would give other shares.", "caution": "Some of these results are doubtful; see the notes after them.", "zero_of_the_shifts": "The blank only adds HfO₂ to HfO₂, which should shift nothing, yet its vacuum step lies 0.26 ± 0.05 V from that of the stack with no layer, for an unknown cause. So the zero of these shifts is unsure by about that much, and those from the blank were mostly more negative than the measured ones.", "threshold_shift_of_all_cells_V": {"mean": -0.465, "standard_error": 0.071, "cells": 128, "mean_from_the_stack_with_no_layer": -0.201}, "r2SCAN": {"vacuum_step_hafnia_less_silica_eV": -1.571, "slab_gap_eV": 3.63, "highest_filled_state_shares": {"O": 0.87, "Si": 0.03, "Hf": 0.0, "Pm": 0.01, "Lu": 0.09}, "lowest_empty_state_shares": {"O": 0.44, "Si": 0.0, "Hf": 0.55, "Pm": 0.0, "Lu": 0.0}, "threshold_shift_V": 0.071, "largest_force_left_eV_per_angstrom": 0.235, "dopants": {"Lu": {"effective_coordination_number": 5.31, "oxygen_bond_angstrom": 2.179, "share_of_its_oxygens_on_Si": 0.27, "share_of_its_oxygens_on_Hf": 0.73}, "Pm": {"effective_coordination_number": 6.02, "oxygen_bond_angstrom": 2.386, "share_of_its_oxygens_on_Si": 0.32, "share_of_its_oxygens_on_Hf": 0.68}}, "Si_O_Si_bridges": 43, "oxygens_on_one_Si": 10, "O_O_bonds": 0}, "structure_from_the_learned_potentials": {"cell_angstrom": [10.5, 10.5, 29.0], "elements": "O Si O O O O Si O O O Si O O O Si O O Si O Si O Si O O O Si O Si Si O Si Si O O O O Si O O O O O Si O O O O O Si Si Si Si O O O O O O O O Si O O Si Si Si O O Si O Si O O Hf O Hf Hf Hf Hf O Hf O Hf Hf O O Hf O Hf O Hf O Hf O O Hf O O O Hf O Hf O O O O O O O O O O Hf O O O O O O O O O O O Hf Hf Hf O Hf O O Hf O O O O Hf O Hf O Hf O O O O Pm O O O O O O Pm O O Pm Lu O O Pm O Lu Pm Pm", "tags": "01010000100110100100010101110100001000111101111011010101101111101001001111221122122112121211222211111221222112212122211112221221111212111222212111111111111111111111", "positions_angstrom": [[2.121, 7.28, 5.055], [6.142, 8.423, 9.791], [10.264, 1.556, 7.79], [6.31, 2.084, 13.979], [2.691, 8.242, 7.545], [8.355, 8.876, 6.61], [4.831, 10.38, 5.939], [0.05, 10.174, 5.829], [4.77, 4.061, 13.283], [6.27, 8.581, 8.178], [0.687, 0.964, 6.566], [9.595, 9.218, 11.659], [1.73, 2.831, 9.451], [10.127, 7.461, 5.426], [9.597, 0.043, 12.572], [0.096, 8.623, 7.842], [5.405, 4.219, 6.205], [5.016, 5.608, 9.997], [1.073, 3.748, 7.395], [0.381, 2.865, 8.549], [3.674, 9.359, 5.36], [9.602, 2.793, 11.323], [3.021, 3.514, 5.532], [7.6, 7.923, 10.339], [0.8, 4.905, 5.071], [5.506, 5.44, 12.835], [4.946, 7.246, 10.104], [4.866, 2.448, 13.341], [0.868, 6.426, 5.639], [5.994, 5.238, 11.256], [1.425, 3.586, 5.82], [3.498, 0.993, 8.162], [4.831, 1.484, 5.465], [4.603, 10.494, 7.531], [5.513, 9.561, 10.688], [6.742, 6.724, 6.448], [9.913, 8.779, 6.38], [4.023, 2.496, 7.764], [3.386, 0.839, 9.777], [1.333, 5.087, 10.742], [9.883, 6.755, 10.895], [8.796, 2.455, 14.496], [6.857, 8.356, 6.692], [3.718, 4.673, 10.157], [1.688, 7.206, 12.352], [9.736, 3.176, 9.713], [8.04, 2.786, 11.922], [1.055, 6.288, 7.258], [0.989, 6.631, 11.028], [7.762, 1.968, 13.309], [1.317, 7.613, 8.148], [8.048, 6.566, 14.241], [0.813, 2.128, 5.417], [8.27, 7.363, 12.854], [2.126, 0.716, 7.309], [4.823, 1.65, 11.926], [2.634, 2.789, 11.675], [6.137, 9.443, 5.696], [10.102, 1.24, 11.58], [1.607, 7.458, 9.729], [3.321, 1.328, 11.349], [10.412, 3.734, 12.322], [4.394, 6.589, 12.915], [5.452, 5.758, 6.818], [8.799, 7.828, 11.421], [3.242, 7.932, 6.027], [4.287, 6.706, 6.212], [2.676, 0.157, 12.25], [4.372, 2.923, 6.22], [5.309, 5.519, 8.425], [2.352, 3.885, 10.513], [9.172, 5.568, 14.743], [4.284, 2.276, 19.999], [9.558, 8.564, 16.468], [2.57, 3.364, 21.924], [4.321, 4.779, 22.41], [4.354, 5.984, 18.084], [9.575, 3.232, 19.731], [4.32, 10.026, 22.423], [6.075, 5.891, 22.129], [6.032, 8.331, 19.798], [9.569, 3.361, 21.928], [0.82, 4.776, 22.41], [2.566, 8.252, 19.77], [4.14, 5.513, 16.166], [2.57, 0.639, 22.127], [7.817, 0.439, 18.516], [4.319, 8.652, 23.895], [0.839, 0.352, 18.57], [7.816, 3.403, 23.882], [4.299, 0.555, 18.523], [7.989, 1.91, 19.939], [9.571, 2.11, 23.512], [2.57, 8.613, 21.94], [4.317, 3.407, 23.88], [0.821, 10.024, 22.423], [2.504, 1.771, 18.125], [7.764, 9.753, 20.246], [2.882, 4.448, 18.459], [9.536, 8.235, 19.891], [6.029, 7.17, 17.912], [7.822, 4.776, 22.413], [0.82, 6.211, 23.94], [6.082, 9.692, 18.251], [4.321, 0.968, 23.94], [6.068, 3.366, 21.926], [6.068, 8.614, 21.94], [0.798, 4.41, 20.256], [1.542, 4.854, 15.491], [0.821, 0.966, 23.941], [0.823, 3.405, 23.88], [8.05, 0.39, 13.03], [2.571, 7.358, 23.519], [5.779, 4.552, 18.682], [7.826, 6.21, 23.943], [9.57, 0.633, 22.132], [6.072, 0.639, 22.129], [0.778, 7.219, 19.786], [7.844, 4.421, 20.299], [0.89, 2.266, 15.475], [3.832, 8.843, 14.456], [9.572, 5.889, 22.125], [9.569, 8.61, 21.938], [4.32, 6.212, 23.939], [6.223, 2.987, 19.814], [7.819, 10.024, 22.425], [6.071, 2.114, 23.51], [7.754, 7.196, 20.073], [2.363, 3.051, 19.797], [10.374, 10.468, 14.009], [6.121, 1.674, 18.256], [2.571, 2.115, 23.509], [4.409, 9.773, 20.25], [2.569, 5.891, 22.124], [0.681, 1.894, 19.907], [0.781, 9.715, 20.305], [9.746, 1.175, 15.817], [7.821, 0.965, 23.945], [9.572, 7.357, 23.519], [0.821, 8.652, 23.895], [6.072, 7.36, 23.521], [4.344, 7.116, 19.997], [7.816, 8.651, 23.896], [9.393, 4.429, 18.158], [6.665, 5.745, 13.93], [2.642, 6.751, 14.704], [9.556, 1.639, 17.842], [2.744, 7.195, 17.971], [8.13, 10.349, 16.38], [0.646, 7.594, 15.922], [9.249, 7.202, 17.92], [2.574, 9.784, 18.479], [0.761, 5.853, 17.762], [3.71, 1.996, 14.362], [7.918, 7.776, 15.37], [2.365, 0.098, 14.781], [7.678, 5.738, 18.536], [9.567, 9.606, 18.416], [0.537, 10.251, 16.526], [3.093, 3.327, 16.208], [4.287, 0.247, 16.537], [10.425, 3.976, 14.34], [3.749, 8.585, 11.815], [5.83, 9.165, 15.94]]}, "structure_after_r2SCAN": {"cell_angstrom": [10.5, 10.5, 29.0], "elements": "O Si O O O O Si O O O Si O O O Si O O Si O Si O Si O O O Si O Si Si O Si Si O O O O Si O O O O O Si O O O O O Si Si Si Si O O O O O O O O Si O O Si Si Si O O Si O Si O O Hf O Hf Hf Hf Hf O Hf O Hf Hf O O Hf O Hf O Hf O Hf O O Hf O O O Hf O Hf O O O O O O O O O O Hf O O O O O O O O O O O Hf Hf Hf O Hf O O Hf O O O O Hf O Hf O Hf O O O O Pm O O O O O O Pm O O Pm Lu O O Pm O Lu Pm Pm", "tags": "01010000100110100100010101110100001000111101111011010101101111101001001111221122122112121211222211111221222112212122211112221221111212111222212111111111111111111111", "positions_angstrom": [[2.121, 7.28, 5.055], [6.042, 8.374, 9.771], [10.264, 1.556, 7.79], [6.238, 1.929, 13.841], [2.691, 8.242, 7.545], [8.355, 8.876, 6.61], [4.831, 10.38, 5.939], [0.05, 10.174, 5.829], [4.809, 4.0, 13.238], [6.27, 8.581, 8.178], [0.687, 0.964, 6.566], [9.473, 9.139, 11.397], [1.646, 2.873, 9.528], [10.127, 7.461, 5.426], [9.497, -0.008, 12.265], [0.096, 8.623, 7.842], [5.405, 4.219, 6.205], [4.912, 5.598, 9.954], [1.073, 3.748, 7.395], [0.381, 2.865, 8.549], [3.674, 9.359, 5.36], [9.42, 2.788, 11.124], [3.021, 3.514, 5.532], [7.454, 7.748, 10.301], [0.8, 4.905, 5.071], [5.274, 5.448, 12.702], [4.795, 7.239, 10.036], [4.82, 2.393, 13.235], [0.868, 6.426, 5.639], [5.904, 5.234, 11.191], [1.425, 3.586, 5.82], [3.498, 0.993, 8.162], [4.831, 1.484, 5.465], [4.603, 10.494, 7.531], [5.436, 9.503, 10.697], [6.742, 6.724, 6.448], [9.913, 8.779, 6.38], [4.023, 2.496, 7.764], [3.3, 0.82, 9.748], [1.421, 5.141, 11.017], [9.888, 6.719, 10.564], [8.678, 2.391, 14.177], [6.857, 8.356, 6.692], [3.652, 4.606, 10.055], [1.459, 7.424, 12.304], [9.637, 3.254, 9.56], [7.843, 2.707, 11.662], [1.055, 6.288, 7.258], [0.948, 6.672, 10.986], [7.622, 1.861, 13.039], [1.317, 7.613, 8.148], [7.865, 6.549, 14.035], [0.813, 2.128, 5.417], [8.479, 7.037, 12.642], [2.126, 0.716, 7.309], [4.78, 1.648, 11.795], [2.585, 2.76, 11.71], [6.137, 9.443, 5.696], [9.966, 1.23, 11.308], [1.688, 7.422, 9.711], [3.264, 1.306, 11.305], [10.17, 3.752, 12.136], [3.981, 6.387, 12.599], [5.452, 5.758, 6.818], [8.771, 7.691, 11.213], [3.242, 7.932, 6.027], [4.287, 6.706, 6.212], [2.631, 0.104, 12.168], [4.372, 2.923, 6.22], [5.309, 5.519, 8.425], [2.31, 3.893, 10.586], [8.668, 5.397, 14.786], [4.204, 2.258, 19.464], [9.505, 8.58, 16.018], [2.483, 3.287, 21.378], [4.233, 4.701, 21.863], [4.254, 5.927, 17.521], [9.499, 3.156, 19.179], [4.233, 9.948, 21.877], [5.987, 5.813, 21.583], [5.95, 8.256, 19.265], [9.482, 3.283, 21.382], [0.733, 4.698, 21.863], [2.49, 8.193, 19.229], [3.981, 5.434, 15.64], [2.482, 0.561, 21.581], [7.734, 0.396, 18.014], [4.232, 8.574, 23.349], [0.768, 0.319, 18.121], [7.729, 3.326, 23.336], [4.231, 0.513, 18.016], [7.893, 1.858, 19.437], [9.484, 2.032, 22.965], [2.482, 8.535, 21.393], [4.229, 3.329, 23.334], [0.734, 9.947, 21.877], [2.429, 1.751, 17.581], [7.691, 9.671, 19.722], [2.757, 4.451, 17.943], [9.432, 8.165, 19.363], [5.909, 7.147, 17.277], [7.735, 4.699, 21.867], [0.732, 6.133, 23.394], [6.02, 9.644, 17.758], [4.233, 0.89, 23.394], [5.98, 3.289, 21.379], [5.98, 8.536, 21.394], [0.707, 4.368, 19.708], [1.297, 4.94, 15.187], [0.734, 0.889, 23.395], [0.736, 3.327, 23.334], [7.947, 0.303, 12.728], [2.483, 7.28, 22.973], [5.688, 4.521, 18.125], [7.738, 6.133, 23.397], [9.483, 0.556, 21.586], [5.985, 0.561, 21.583], [0.706, 7.18, 19.264], [7.766, 4.37, 19.724], [0.784, 2.319, 15.079], [3.78, 8.74, 14.096], [9.484, 5.811, 21.579], [9.481, 8.532, 21.392], [4.233, 6.134, 23.393], [6.146, 2.958, 19.264], [7.732, 9.946, 21.879], [5.983, 2.037, 22.964], [7.639, 7.112, 19.487], [2.283, 3.019, 19.266], [10.302, 10.406, 13.681], [6.043, 1.626, 17.736], [2.484, 2.037, 22.963], [4.336, 9.712, 19.722], [2.482, 5.813, 21.578], [0.637, 1.847, 19.453], [0.695, 9.644, 19.795], [9.711, 1.136, 15.393], [7.733, 0.888, 23.399], [9.484, 7.279, 22.973], [0.733, 8.574, 23.349], [5.985, 7.282, 22.974], [4.263, 7.046, 19.435], [7.728, 8.573, 23.35], [9.363, 4.377, 17.615], [6.32, 6.132, 13.74], [2.482, 6.779, 14.44], [9.513, 1.616, 17.426], [2.66, 7.179, 17.391], [8.08, 10.357, 15.944], [0.542, 7.577, 15.466], [9.191, 7.169, 17.423], [2.495, 9.763, 18.004], [0.65, 5.856, 17.337], [3.624, 1.942, 14.202], [7.837, 7.887, 14.979], [2.385, 0.031, 14.546], [7.616, 5.662, 17.899], [9.504, 9.577, 17.935], [0.528, 10.229, 16.098], [2.804, 3.383, 15.77], [4.198, 0.073, 16.089], [10.148, 4.04, 14.146], [3.606, 8.533, 11.686], [5.74, 8.978, 15.56]]}, "notes_on_the_results": {"known_limit": "Where our DFT code holds a lanthanide's 4f shell in the core, it uses pslibrary's PAW files with an added f projector. That projector was set by agreement with VASP, so a repeat in VASP isn't wholly independent. "}, "run_times": ["melt and quench of 2 cells with the learned potential PET-MAD, 64 runs (164 atoms): 3,929 to 6,379 s each on 4 vCPUs (AMD EPYC).", "r²SCAN relaxation in our DFT code, 128 runs (164 atoms): 197 to 1,053 s each on 16 vCPUs (AMD EPYC, Intel Xeon).", "HSE06 single point in our DFT code, 4 runs (164 atoms): 778 to 956 s each on 16 vCPUs (AMD EPYC, Intel Xeon)."]}